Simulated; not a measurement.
{"formula": "NaNb6O15F", "space_group": "Amm2", "property": "surface energy and band edges", "of": {"face": "(0 1 0)", "terminations": ["half a plane of O, with O at 0.14 Å and NaNb2O3F at 1.37 Å beneath it as cut", "half a plane of O, with O at 0.18 Å and Nb2O3 at 0.50 Å beneath it as cut"]}, "method": {"name": "r²SCAN on a slab", "program": "dft"}, "notes": ["The cut leaves half of one plane on each side, and a face that ends in a whole plane can have very different values.", "The cut breaks 8.7 Nb–O (1.90 to 2.22 Å) and 3.5 Na–O (2.70 to 2.73 Å) bonds per nm², for the two new faces together.", "The slab's two sides differ, so its energy and stress are their means, and any pair of numbers is in the order of the terminations.", "The slab is bare and stoichiometric. A learned potential (PET-OMat) chose its cut.", "The remaining notes are on the crystal's structure and ground state.", "The gap in r²SCAN is typically 20 to 30% too narrow, by our tests."], "caution": "Some of these results are doubtful; see the notes after them.", "values": {"mean_surface_energy_J_per_m2": null, "ionisation_energy_eV": null, "electron_affinity_eV": null}, "structure": {"cell": {"a": 3.891, "b": 10.347, "c": 14.726}, "sites": [["Na", "2a", 0, 0, 0], ["Nb", "2b", 0.5, 0, 0.1862], ["Nb", "2b", 0.5, 0, 0.4052], ["Nb", "4e", 0.5, 0.1794, 0.8471], ["Nb", "4e", 0.5, 0.1836, 0.593], ["O", "2a", 0, 0, 0.1822], ["O", "2b", 0.5, 0, 0.5417], ["O", "2b", 0.5, 0, 0.8917], ["O", "4d", 0, 0.1759, 0.5888], ["O", "4d", 0, 0.1767, 0.8647], ["O", "4e", 0.5, 0.1187, 0.2954], ["O", "4e", 0.5, 0.1325, 0.0906], ["O", "4e", 0.5, 0.1497, 0.7214], ["O", "4e", 0.5, 0.187, 0.4485], ["F", "2a", 0, 0, 0.4048]], "relaxed_in": "r²SCAN", "starting_structure": "a calculated one from the Materials Project", "slab": {"atoms": 138, "thickness_A": 15.5, "surface_cell": {"a": 7.78, "b": 14.73, "gamma": 90.0}}}, "ground_state": {"method": "r²SCAN", "program": "dft", "energy_above_hull_meV_per_atom": 54, "magnetic_order": "none"}, "notes_on_the_results": {"notes": ["As cut, the slab has an electric field inside, from a polar cut or from charge that passes between its sides, and it wasn't relaxed. Another termination of this face needn't have one. Such a field tilts a slab's levels, and makes its energy depend on its thickness. So its figures are unreliable, and none is given as a value."], "on_the_method": {"known_error": "None applies, since it gives no value."}}, "run_times": {"this_property": ["The learned potential PET-OMat, first guess at the structure, which DFT may not use (23 atoms): 8 s on 4 vCPUs (AMD EPYC).", "The learned potential PET-OMat, screening and relaxations of candidate slabs, 5 runs (at most 128 atoms): from 2.0 min (1 face) to 12 min (12 faces) on 16 vCPUs, summing to 24 min.", "r²SCAN single point, 33 runs: from 14 s (46 atoms, 30 k-points) to 14 min (138 atoms, 42 k-points, cell with vacuum) on 16 vCPUs, summing to 2.0 h.", "r²SCAN single point, 8 runs: from 34 s (23 atoms, 48 k-points) to 66 s (46 atoms, 3×3×3 k-mesh) on 4 vCPUs (Intel Xeon), summing to 6.0 min.", "r²SCAN relaxation in a fixed cell, 4 runs (cell with vacuum): from 61 s (46 atoms, 10 k-points, 8 steps) to 3.6 min (115 atoms, 5 k-points, 12 steps) on 16 vCPUs (Intel Xeon), summing to 7.2 min.", "r²SCAN single point with band energies, 2 runs (12 k-points, bands at 21 k-points, cell with vacuum): 88 s (69 atoms) and 5.0 min (115 atoms) on 16 vCPUs (Intel Xeon).", "r²SCAN single point with band energies, 2 runs (23 atoms, bands at 1 k-point): 18 s (32 k-points) and 28 s (54 k-points) on 4 vCPUs (Intel Xeon).", "HSE06 single point with band energies (23 atoms, 54 k-points, bands at 2 k-points): 71 s on 16 vCPUs (Intel Xeon).", "HSE06 single point (46 atoms, 4 k-points, cell with vacuum): 91 s on 16 vCPUs (Intel Xeon).", "Together these used 43 vCPU-hours.", "These runs were for 11 cuts of its faces together."]}}